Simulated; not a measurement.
{"formula": "NaOsO3", "space_group": "Pnma", "property": "relaxed structure and ground state", "method": {"name": "LDA", "program": "dft", "in_general": "The crystal is relaxed with density functional theory in a plane-wave PAW code, using LDA, the local density approximation, with spin. DFT starts from a learned potential's guess (PET-MAD or PET-OMat) where that lies near the starting structure, and from the starting structure too where the guess goes far. A few collinear magnetic orders are tried wherever a moment survives, and the relaxation keeps the starting symmetry unless such an order lowers it. All this is at 0 K, for perfectly ordered crystals, without zero-point energy, spin–orbit coupling, a Hubbard U or long-range dispersion forces.", "caveats": ["Its PAW files were made for PBE, and in tests two programs' LDA formation energies typically differed by 0.01 eV per atom, and by 0.02 in oxides."]}, "values": {"volume_Å3_per_atom": 10.37, "density_g_per_cm3": 8.37, "formation_energy_eV_per_atom": -1.576, "band_gap_eV": 0.0, "magnetic_order": "none"}, "structure": {"cell": {"a": 5.316, "b": 7.446, "c": 5.238}, "sites": [["Na", "4c", 0.04, 0.25, 0.4872], ["Os", "4a", 0, 0, 0], ["O", "4c", 0.49, 0.25, 0.5901], ["O", "8d", 0.2113, 0.5436, 0.7095]], "relaxed_in": "LDA", "starting_structure": "a calculated one from the Materials Project", "before_relaxation": {"space_group": "Pnma", "cell": {"a": 5.4, "b": 7.564, "c": 5.301}, "sites": [["Na", "4c", 0.0426, 0.25, 0.4888], ["Os", "4a", 0, 0, 0], ["O", "4c", 0.4769, 0.25, 0.5874], ["O", "8d", 0.2069, 0.5451, 0.7044]]}}, "notes_on_the_results": {"notes": ["Relaxed NaOsO₃: space group Pnma, 20 atoms in the primitive cell, 10.37 Å³ per atom, 8.37 g/cm³", "Neighbours: Na has 10 O (8 at 2.23 to 2.64 and 2 at 2.97 to 3.04 Å) [2 more O at 3.22 Å]. Os has 6 O (2 at 1.91 and 4 at 1.92 Å) [OsO₆ octahedron]. O1 has 2 Os at 1.92 Å (151° apart) and 4 Na (2 at 2.23 to 2.45 and 2 at 2.97 to 3.04 Å). O2 has 2 Os at 1.91 and 1.92 Å (154° apart) and 3 Na (1 at 2.28, 1 at 2.50 and 1 at 2.64 Å). The shortest Na–Os distance is 3.07 Å, Na–Na 3.64 Å and Os–Os 3.72 Å.", "Formation energy: −1.576 eV per atom, from bcc Na (space group Im-3m), hcp Os (space group P6_3/mmc) and O₂ molecules.", "Magnetism: no moments. No lower state came from starting with parallel or opposed spins.", "Band gap (LDA): none, so it is a metal. The density of states at the Fermi level, averaged over about 0.1 eV, is 0.58 per eV per atom."]}, "run_times": {"this_calculation": ["LDA single point, 9 runs (20 atoms): from 7 s (96 k-points, light settings) to 19 s (96 k-points, spin-polarised, light settings) on 4 vCPUs (AMD EPYC), summing to 1.9 min.", "LDA single point, 2 runs (40 atoms, 48 k-points, spin-polarised, light settings): 7 to 18 s each on 16 vCPUs (AMD EPYC).", "LDA relaxation, 2 runs (20 atoms): 11 s (420 k-points, 4 steps) and 19 s (200 k-points, 6 steps) on 16 vCPUs.", "LDA single point with band energies (20 atoms, 216 k-points, bands at 205 k-points): 12 s on 16 vCPUs (AMD EPYC).", "Together these used 26 vCPU-minutes."]}}